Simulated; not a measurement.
{"formula": "K4MgW3O12", "space_group": "P-1", "property": "surface energy and band edges", "of": {"face": "(0 0 1)", "terminations": ["half a plane of K, with O at 0.53 Å beneath it as cut", "half a plane of K, with O at 0.53 Å beneath it as cut"]}, "method": {"name": "r²SCAN on a slab, with HSE06 for the band edges that are marked so", "program": "dft", "known_error": "In our tests on ten faces, ionisation energies were on average 0.4 eV off in HSE06 and 0.8 in r²SCAN, and up to 1.1 and 1.7 too low (MgO), and seven faces' affinities 0.3 and 0.4 eV off on average, and up to 0.9 and 1.2; the surface energy is untested."}, "notes": ["The band edges are the crystal's own, and leave out the face's states in the gap, which either side may hold.", "The cut leaves half of one plane on each side, and a face that ends in a whole plane can have very different values.", "The cut breaks 17.5 K–O (2.61 to 3.37 Å) bonds per nm², for the two new faces together.", "The slab's two sides end in the same planes, but their atoms may lie differently, so its energy and stress are their means, and any pair of numbers has one for each.", "The slab is bare and stoichiometric. A learned potential (PET-OMat) chose its cut and starting positions, from which r²SCAN relaxed it, with its middle held. A reconstruction may have been missed.", "The values leave out spin–orbit coupling.", "The remaining notes are on the crystal's structure and ground state.", "In a wide-gap oxide of Ti, V, Nb, Ta, Mo or W, the gap in r²SCAN is typically 0 to 15% below the measured edge of absorption, by our tests."], "values": {"mean_surface_energy_J_per_m2": 0.29, "ionisation_energy_eV": [5.96, 5.99], "electron_affinity_eV": [0.57, 0.6], "ionisation_energy_hse06_eV": [6.73, 6.76], "electron_affinity_hse06_eV": [0.33, 0.36], "filled_surface_states_above_valence_top_eV": 0.14, "mean_tensile_surface_stress_averaged_over_directions_N_per_m": 0.1, "outer_atoms_move_out_from_slab_middle_A": [{"K": -0.3}, {"K": -0.3}]}, "structure": {"cell": {"a": 7.791, "b": 9.92, "c": 9.964, "alpha": 93.2, "beta": 106.26, "gamma": 105.86}, "sites": [["K", "1a", 0, 0, 0], ["K", "1d", 0.5, 0, 0], ["K", "2i", 0.1422, 0.5635, 0.8843], ["K", "2i", 0.2451, 0.5269, 0.4717], ["K", "2i", 0.2817, 0.2401, 0.7774], ["Mg", "2i", 0.3395, 0.1222, 0.4512], ["W", "2i", 0.1162, 0.8516, 0.6088], ["W", "2i", 0.2616, 0.8151, 0.2554], ["W", "2i", 0.3809, 0.3585, 0.1906], ["O", "2i", 0.0543, 0.6973, 0.272], ["O", "2i", 0.1123, 0.1472, 0.4956], ["O", "2i", 0.1045, 0.6739, 0.6296], ["O", "2i", 0.1764, 0.9494, 0.7778], ["O", "2i", 0.2041, 0.4422, 0.1411], ["O", "2i", 0.2571, 0.9954, 0.268], ["O", "2i", 0.2672, 0.7825, 0.0814], ["O", "2i", 0.2965, 0.9237, 0.5294], ["O", "2i", 0.3404, 0.2171, 0.0563], ["O", "2i", 0.387, 0.3017, 0.3603], ["O", "2i", 0.4001, 0.5137, 0.7854], ["O", "2i", 0.4659, 0.7807, 0.3676]], "relaxed_in": "r²SCAN", "starting_structure": "a measured one from the Crystallography Open Database", "slab": {"atoms": 120, "thickness_A": 28.4, "surface_cell": {"a": 7.79, "b": 9.92, "gamma": 105.9}}}, "ground_state": {"method": "r²SCAN", "program": "dft", "energy_above_hull_meV_per_atom": 4, "magnetic_order": "none"}, "run_times": {"this_property": ["The learned potential PET-OMat, first guess at the structure, which DFT may not use (40 atoms): 17 s on 4 vCPUs (AMD EPYC).", "The learned potential PET-OMat, screening and relaxations of candidate slabs, 5 runs: from 3.1 min (at most 128 atoms, 1 face) to 14 min (at most 128 atoms, 12 faces) on 16 vCPUs (AMD EPYC), summing to 32 min.", "r²SCAN relaxation in a fixed cell, 4 runs (6 k-points, cell with vacuum): from 1.7 min (80 atoms, 6 steps) to 3.0 min (120 atoms, 6 steps) on 16 vCPUs (Intel Xeon), summing to 9.0 min.", "r²SCAN single point, 19 runs: from 14 s (40 atoms, 3×3×3 k-mesh) to 19 min (120 atoms, 36 k-points, cell with vacuum) on 16 vCPUs (Intel Xeon), summing to 89 min.", "r²SCAN single point with band energies, 4 runs: from 14 s (40 atoms, 12 k-points, bands at 1 k-point) to 3.9 min (120 atoms, 9 k-points, bands at 17 k-points, cell with vacuum) on 16 vCPUs, summing to 5.9 min.", "HSE06 single point with band energies (40 atoms, 12 k-points, bands at 3 k-points): 55 s on 32 vCPUs (Intel Xeon).", "HSE06 single point, 2 runs (80 atoms, 4 k-points, cell with vacuum): 4.1 to 6.2 min each on 16 vCPUs (Intel Xeon).", "Together these used 40 vCPU-hours.", "These runs were for 5 cuts of its faces together."]}}